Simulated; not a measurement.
{"formula": "Sb2S3", "space_group": "P2_1/c", "property": "lattice thermal conductivity", "of": {"temperature_K": 300}, "method": {"name": "the phonons' Boltzmann equation with three-phonon, four-phonon and isotope scattering, and wave-like tunnelling between branches, on forces from r²SCAN+rVV10", "program": "The DFT code, phono3py 4.13 and FourPhonon 1.3, with our own scripts for the force constants", "known_error": "In our test of r²SCAN+rVV10 near 300 K on 14 crystals of layers or chains, and none of molecules, it was typically a factor of 1.4 from the measured value, and mostly too high."}, "notes": ["The conductivity is a mean over directions, for the perfect lattice as it is at 0 K, whether or not that survives to this temperature.", "The force constants were fitted to the forces in 70 randomly displaced supercells, with Born charges found by perturbation theory with r²SCAN.", "Across weak bonds the value is the least sure: in three layered crystals, other random supercells moved it by 11 to 24%, and the ratio of the best direction to the worst by up to 37%.", "The strongest bonds set the cubic forces' share, which says little of a loosely held atom.", "The carriers' medians are weighted by the heat that each mode carries, and that of the free path needn't be the product of the other two. These medians follow whichever modes still carry the heat, so more scattering can raise them.", "The carriers' speed along a direction is only its part that way, and the figures that name no direction are of the mean.", "Branches are counted from the lowest at each wavevector.", "The phonons' mesh has 325 wavevectors, and a listed mode's share of the heat is that of all its equivalent wavevectors together. The modes nearest Γ also stand for the longer waves that the mesh misses, so their shares, and those of the lowest frequencies, depend on the mesh.", "Tunnelling between branches is in the conductivity, and is left out of the shares of the heat and of the medians.", "An element's sites are numbered in the order in which the structure lists them.", "Wavevectors q are in the reciprocal axes of the conventional cell.", "The values leave out spin–orbit coupling.", "The remaining notes are on the crystal's structure and ground state.", "The gap in r²SCAN+rVV10 is typically 20 to 30% too narrow, by our tests."], "caution": "The crystal's structure or ground state is in some doubt; see the notes after the results.", "values": {"conductivity_W_per_m_K": 1.8, "conductivity_by_axis_W_per_m_K": {"a": 1.9, "b": 0.76, "c": 2.8}, "principal_conductivities_W_per_m_K": [0.76, 1.9, 2.9], "isotopically_pure_conductivity_W_per_m_K": 1.9, "conductivity_in_100_nm_grains_W_per_m_K": 1.4, "conductivity_by_axis_within_one_100_nm_grain_W_per_m_K": {"a": 1.5, "b": 0.56, "c": 2.1}, "frequency_below_which_heat_is_carried_in_100_nm_grains_cm-1": {"50%": 42, "90%": 118}, "percent_of_heat_by_the_lowest_three_branches_in_100_nm_grains": 42, "lattice_thermal_diffusivity_mm2_per_s": 1.3, "isochoric_heat_capacity_MJ_per_m3_K": 1.47, "heat_carriers": {"median_free_path_nm": 20, "median_speed_km_per_s": 1.5, "median_lifetime_ps": 14, "percent_of_heat_capacity_that_carries_half_the_heat": 1.6}, "heat_carriers_along_the_best_direction": {"median_speed_km_per_s": 1.5, "median_lifetime_ps": 14, "percent_of_heat_capacity_that_carries_half_the_heat": 0.75}, "heat_carriers_along_the_worst_direction": {"median_speed_km_per_s": 1.0, "median_lifetime_ps": 18, "percent_of_heat_capacity_that_carries_half_the_heat": 0.33}, "frequency_below_which_heat_is_carried_cm-1": {"50%": 36, "90%": 94}, "percent_of_heat_by_frequency_cm-1": {"0 to 20": 19, "20 to 40": 37, "40 to 60": 24, "60 to 80": 9, "80 to 100": 1, "100 to 120": 2, "120 to 140": 2, "over 140": 5}, "percent_of_heat_by_branch": {"1": 14, "2": 16, "3": 22, "4": 6, "5": 7, "6": 3, "7 to 60": 32}, "modes_that_carry_the_most_heat": [{"branch": 3, "at": "q = (0, 0, 1/5)", "equivalent_wavevectors": 2, "frequency_cm-1": 24, "speed_km_per_s": 4.3, "lifetime_ps": 62, "percent_of_heat": 4.8}, {"branch": 3, "at": "q = (0, 1/5, 1/5)", "equivalent_wavevectors": 4, "frequency_cm-1": 27, "speed_km_per_s": 3.2, "lifetime_ps": 30, "percent_of_heat": 2.8}, {"branch": 3, "at": "q = (1/13, 0, 0)", "equivalent_wavevectors": 2, "frequency_cm-1": 19, "speed_km_per_s": 3.5, "lifetime_ps": 42, "percent_of_heat": 2.7}, {"branch": 2, "at": "q = (0, 0, 1/5)", "equivalent_wavevectors": 2, "frequency_cm-1": 12, "speed_km_per_s": 2.2, "lifetime_ps": 84, "percent_of_heat": 1.7}, {"branch": 3, "at": "q = (1/13, 1/5, 0)", "equivalent_wavevectors": 4, "frequency_cm-1": 25, "speed_km_per_s": 2.7, "lifetime_ps": 22, "percent_of_heat": 1.6}, {"branch": 3, "at": "q = (1/13, 0, −1/5)", "equivalent_wavevectors": 2, "frequency_cm-1": 23, "speed_km_per_s": 3.6, "lifetime_ps": 23, "percent_of_heat": 1.5}, {"branch": 3, "at": "q = (1/13, 1/5, −1/5)", "equivalent_wavevectors": 4, "frequency_cm-1": 26, "speed_km_per_s": 2.9, "lifetime_ps": 19, "percent_of_heat": 1.4}, {"branch": 3, "at": "q = (0, 1/5, 0)", "equivalent_wavevectors": 2, "frequency_cm-1": 18, "speed_km_per_s": 2.5, "lifetime_ps": 32, "percent_of_heat": 1.2}], "heat_capacity_weighted_anharmonic_linewidth_percent_of_frequency": 1.8, "cubic_forces_at_classical_thermal_displacements_percent_of_harmonic": 18, "four_phonon_percent_of_heat_carrying_phonons_scattering": 10, "tunnelling_percent_of_conductivity": 7}, "measured": ["Measured on Sb2S3 (Pnma): thermal conductivity 1.3 W/(m K) (300 K)."], "structure": {"cell": {"a": 4.248, "b": 9.823, "c": 13.172, "beta": 108.32}, "sites": [["Sb", "4e", 0.1125, 0.1781, 0.4885], ["Sb", "4e", 0.3911, 0.1751, 0.7625], ["S", "4e", 0.0843, 0.6071, 0.6017], ["S", "4e", 0.3576, 0.1018, 0.348], ["S", "4e", 0.4101, 0.7072, 0.3767]], "relaxed_in": "r²SCAN+rVV10", "starting_structure": "a calculated one from the Open Quantum Materials Database"}, "ground_state": {"method": "r²SCAN+rVV10", "program": "dft", "energy_above_hull_meV_per_atom": 34, "magnetic_order": "none"}, "notes_on_the_results": {"notes": ["The direction of the lowest principal value lies along b.", "The conductivity would be 11% higher without four-phonon scattering, and 1% lower in the relaxation-time approximation.", "Our own correction for the longest sound waves, which phono3py's mesh samples poorly, gives 11% of the conductivity.", "The grains' walls are taken to scatter every phonon. The conductivity in grains includes 0.12 W/(m K) of tunnelling, which was calculated again with the walls' scattering added to the modes' widths. The values by axis within one grain include tunnelling.", "Tunnelling isn't calculated again for the mean values without four-phonon scattering and with one isotope of each element, but is held at 0.12 W/(m K).", "By the fitted force constants, the lowest optical mode at Γ is 28 cm⁻¹, with 77% of its kinetic energy on Sb (39% on Sb1 and 38% on Sb2) and 23% on S (12% on S2); and the lowest mode of the waves that double the cell, at q = (0, 1/2, 0), is 20 cm⁻¹, moving the atoms mostly along a, with 73% of its kinetic energy on Sb (38% on Sb2 and 35% on Sb1) and 27% on S. Under 40 cm⁻¹ the fit can be off by tens of cm⁻¹, and can hide a weak instability. A mode can be low because its atoms are heavy, so these shares needn't show which atom is held most loosely.", "A separate calculation of its harmonic spectrum, by frozen waves, found no imaginary mode at its own wavevectors.", "The remaining notes are on the crystal's structure and ground state.", "The crystal lies 34 meV per atom above another structure of this formula, one from the Materials Project in space group Pnma, whose strongest bonds, judged by their lengths, form chains."]}, "run_times": {"this_property": ["Drawing of randomly displaced supercells: 2 s on 4 vCPUs (Intel Xeon).", "r²SCAN+rVV10 single point, 74 runs: from 9 s (60 atoms, 4 k-points) to 80 s (100 atoms, 4 k-points) on 16 vCPUs, summing to 28 min.", "r²SCAN DFPT permittivity and Born charges with their ground state (20 atoms, 32 k-points, further k-points of its own for the field's response): 79 s on 16 vCPUs (AMD EPYC).", "phono3py and FourPhonon, phonon Boltzmann transport with three-phonon scattering and randomly sampled four-phonon processes, after a fit of force constants to given forces (20 atoms, 325 three-phonon q-points): 4.1 min on 16 vCPUs (AMD EPYC).", "Together these used 8.8 vCPU-hours."]}}